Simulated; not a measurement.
{"step": "Ti(CH3)2Cp2* → Ti(CH3)Cp2* + CH3*", "covered_by": "Ti*, 32 in the cell, or 17.6 a nm²", "abbreviations": {"Cp": "cyclopentadienyl, C5H5"}, "face": "C54-TiSi₂(111)", "about": "Part of a network of reactions for the thermal atomic layer deposition of TiSi2 on itself. The slab was cut from the crystal at rev-vdW-DF2's lattice (a = 4.805, b = 8.267, c = 8.541 Å), and is 6.9 Å thick, with its lowest 42% of atoms held and Si outermost. In rev-vdW-DF2 it had the lowest surface energy of 26 endings of 9 low-index faces that aren't polar, each in its smallest cell, at chemical potentials midway between those of the film's equilibria with its two neighbouring solids. In rev-vdW-DF2's tests of this slab with Cl, CO and an adatom, a finer k-mesh than the energies' moved an energy of adsorption by up to 0.01 eV (1.1%), a wider cell (where the site was the same) by 0.006 eV (0.5%), and more held layers by 0.04 eV (3.5%), where the percentages are of those energies' mean size. The film is taken to be this form of the crystal, though it may grow in another, or be amorphous.", "method": "Plane-wave PAW DFT in our DFT code. rev-vdW-DF2 made the structures and vibrations, from starts that learned potentials proposed, and r²SCAN+rVV10, optB88-vdW and RPBE are single points on those structures. optB88-vdW is close kin to rev-vdW-DF2, so their agreement shows little. RPBE has no dispersion, so it binds large fragments too weakly, to the slab and to each other. A star marks what is adsorbed. Energies are electronic, with no zero-point energy unless they say so. PET-MAD ran with D3 dispersion. The slab is Ti32Si64, with its lowest 40 atoms held, in a cell of 1.82 nm² by 27.5 Å, with a dipole correction. Its k-mesh is 2×2 shifted for structures and 2×2 shifted for energies, which are extrapolated from a Gaussian smearing of 0.2 eV. Each energy had a search for lower electronic states. rev-vdW-DF2's also tested for a magnet, and the other methods have spin only where it found one. In a bond or a structure the slab's atoms are marked (s) and the layer's (l), and z is from the slab's highest atom under the layer alone. Atoms count as bonded within 1.22 times the sum of their covalent radii plus 0.1 Å, and hollows of different stacking aren't told apart. Wavenumbers are with the slab held still, so by the reduced mass the stretch of a bond to one of its atoms is too low, by up to about half where that atom is much the lighter. The layer is held still too, so the stretch of a heavy atom's bond to one of its light atoms can be several times too low. The layer serves as the surface. Its atoms stay near their places in the lowest arrangement found in which all touch the slab, and none of the slab's moves by over about 1.8 Å. Each energy is taken against that layer alone. Whatever the equation names is added to the whole layer. Whether such a layer would form, or last at a process's temperature, isn't tested here. Each reactant and product is at its lowest found, in a cell of its own with the whole layer. But Ti(CH3)2Cp2* was sought by landing the free molecule, so a lower form may lie behind a barrier. A path may pass through such a form, and the values still count from the given one.", "the_layer_alone_in_rev-vdW-DF2": {"copies_by_their_bonds": {"Ti to 3 Si and 1 Ti": 8, "Ti to 1 Si": 8, "Ti to 2 Si": 8, "Ti to 4 Si and 2 Ti": 8}, "contacts_of_bonding_length_between_copies": {"Ti–Ti": 104}, "it_rebuilds_the_face": "It moves atoms of the slab by up to about 0.9 Å."}, "search": "The learned potential PET-MAD began 18 scans and 40 guesses with the bonds half made, and refined the lowest. DFT tried 2 of its lowest paths, and a lower one may exist. Moves between sites are taken to be faster than the step.", "known_errors": ["Against 15 barriers of small molecules on Ru, Rh, Ir and NiAl, derived from measurements (three are those of functionals that match molecular beams, one of them RPBE), the mean absolute error was 0.41 eV (46% of the mean size) in rev-vdW-DF2, 0.50 (55%) in r²SCAN+rVV10, 0.35 (39%) in optB88-vdW and 0.16 (18%) in RPBE. On average rev-vdW-DF2 put the 7 from the gas 0.56 eV (77%) too low, the 5 splittings on the surface 0.29 eV (31%) too low and the 3 recombinations 0.28 eV (22%) too high. In rev-vdW-DF2, 29 differences between them of over 0.2 eV (0.87 on average) were 58% off, and 86% had the right sign. So rev-vdW-DF2 missed our pass mark (0.2 eV and 25%, with differences under 50% off and 85% right in sign). RPBE met it. Trends between faces are barely tested. No measured case had a halogen, a precursor or a large ligand, or was on Mo or a silicide.", "In all 26 whole reactions that were checked against tabulated enthalpies (of metal halides, carbonyls and RuO₄), all four methods put the way from the gaseous precursor to the film too far uphill, by a mean 1.6 to 1.9 eV a molecule (47% to 57% of the mean size). Their spread doesn't show this error, and how it's shared among the steps is unknown.", "That check is of clean faces. Among spectators only two values were checked, water's binding among O on Ru and CO's barrier to burning among O on Rh (with 0.44 of a layer, against the measured 0.5), and the mean absolute error was 0.18 eV (20% of the mean size) in rev-vdW-DF2, 0.33 (37%) in r²SCAN+rVV10, 0.18 (21%) in optB88-vdW and 0.27 (30%) in RPBE. These are too few for a pass.", "A lower arrangement may exist. A fragment that is no step's reactant has seldom had such a start.", "Of 161 random states and tops on covered faces, a search twice as long from another seed found one lower by over 0.1 eV for 29 (18%), by 1.12 eV at most, and only a higher one for 25. It found one for 1 of the 2 that had none.", "In 14 random cases with no spin in the narrower cells, VASP's r²SCAN+rVV10 gave the saddles' heights over their two ends within 0.008 eV of this program's on average (1.0% of their mean size), and 0.04 eV at worst."], "outcome": "On the lowest proposed path DFT couldn't converge this step's saddle, so the barrier is only an estimate, which may be too high or too low. The top is no stationary point: DFT relaxed it with its reacting coordinates held where PET-MAD's path was highest, and with springs on any other bond within the adsorbate that was about to part. ", "top_above_the_reactants_eV": {"clean": {"rev-vdW-DF2": 0.13, "r²SCAN+rVV10": 0.08, "optB88-vdW": 0.19, "RPBE": 0.13}}, "top_above_the_free_molecule_eV": {"clean": {"rev-vdW-DF2": -0.54, "r²SCAN+rVV10": -0.63, "optB88-vdW": -0.62, "RPBE": 0.5}}, "in_rev-vdW-DF2": {"apart": {"Ti(CH3)2Cp2*": "Ti to 1 Ti; C to 1 Ti (×2); H to 1 Ti; C to 2 Ti (×4); H to 2 Ti; C to 3 Ti"}, "at_the_top": {"bonds_to_the_slab_Å": {"Ti1–Ti(l)": [3.1], "C2–Ti(l)": [2.46], "H4–Ti(l)": [2.14], "C6–Ti(l)": [2.1], "C10–Ti(l)": [2.14, 2.35], "C12–Ti(l)": [2.25, 2.35], "C14–Ti(l)": [2.49, 2.54], "H15–Ti(l)": [2.08, 2.14], "C16–Ti(l)": [2.35, 2.37, 2.54], "C18–Ti(l)": [2.19, 2.33]}, "own_bonds_Å": {"Ti1–C2": 2.2, "Ti1–C12": 2.32, "C10–C12": 1.51, "Ti1–H13": 1.9, "C12–H13": 1.16, "Ti1–C14": 2.09, "C12–C14": 1.51, "C14–H15": 1.17, "C14–C16": 1.52, "C10–C18": 1.54, "C16–C18": 1.51, "Ti1–C20": 2.35, "Ti1–C22": 2.34, "C20–C22": 1.43, "Ti1–C24": 2.36, "C22–C24": 1.42, "Ti1–C26": 2.36, "C24–C26": 1.42, "Ti1–C28": 2.35, "C20–C28": 1.42, "C26–C28": 1.42}, "bader_charge_e": -2.91, "bader_charges_e": {"Ti1": 1.5, "C2": -0.61, "C6": -0.5, "C10": -0.43, "C12": -0.49, "C14": -0.42, "C16": -0.45, "C18": -0.44, "C20": -0.14, "C22": -0.16, "C24": -0.14, "C26": -0.16, "C28": -0.15}, "work_function_eV": {"the_layer_alone": 3.52, "with_it": 3.36}, "moment_of_the_cell_μB": {"the_layer_alone": 6.02, "with_it": 1.53}, "wavenumbers_cm-1": "10 32 44 53 57 92 95 115 131 148 153 226 248 257 285 294 306 315 323 351 377 401 408 413 437 460 494 502 509 593 597 601 685 726 741 763 771 775 776 825 828 843 848 860 870 891 931 995 999 1001 1029 1048 1049 1073 1082 1113 1115 1154 1169 1225 1245 1267 1344 1346 1348 1355 1357 1360 1416 1421 1452 2214 2311 2547 2619 2717 2833 2837 2878 2880 2946 3056 3121 3123 3135 3141 3150", "sum_of_the_atoms_moments_without_their_signs_μB": {"about": "Some moments are opposed, so a change in the cell's moment may be one of their order.", "the_layer_alone": 6.6, "with_it": 5.9}}}, "notes": ["Ti(CH3)2Cp2* is bound differently on the clean face (no bond to the slab), so the two faces' values are of unlike states.", "Ti(CH3)2Cp2* is taken as it lands from the gas, with no full bond from its Ti to the slab. A form with one may be much lower, and may be the one in which it lands on another face.", "The two faces' tops are bound in unlike ways, so their difference includes a change of path."], "doubts": ["Some of these results are doubtful; see the notes after them."], "notes_on_the_results": {"doubts": ["Ti(CH3)2Cp2* had the program's warning on its electronic state: changed order.", "On PET-MAD 25 of 112 starts of Ti(CH3)2Cp2* broke up, so it may split as it lands. Its state is only the lowest that stayed whole.", "The top had the program's warning on its electronic state: changed order, unconfirmed state.", "The layer alone has a moment in r²SCAN+rVV10 that differs from rev-vdW-DF2's by over 2 μB, so that energy may include the slab's own magnetism."]}, "run_times": ["a search for a fragment's layers with the learned potential PET-MAD (139 atoms): 6,732 s on 16 vCPUs (AMD EPYC).", "anneals by molecular dynamics, and relaxations with a learned potential, and not DFT (128 atoms): 128 s on one shared H100.", "relaxations with a learned potential, and not DFT (128 atoms): 1 s on one shared H100.", "rev-vdW-DF2 relaxation of a slab in our DFT code, 5 runs (128 atoms): 596 to 963 s each on 16 vCPUs (AMD EPYC, Intel Xeon).", "rev-vdW-DF2 single point on a slab in our DFT code, with a search for lower electronic states, 4 runs (128 to 157 atoms): 262 to 2,414 s each on 16 vCPUs (AMD EPYC, Intel Xeon).", "a search for a fragment's poses with the learned potential PET-MAD (157 atoms): 2,262 s on 16 vCPUs (AMD EPYC).", "a search for a step's saddles with the learned potential PET-MAD (157 atoms): 5,038 s on 16 vCPUs (Intel Xeon).", "rev-vdW-DF2 search for a saddle and its ends in our DFT code, with the learned potential PET-MAD choosing the steps (157 atoms): 14,455 s on 16 vCPUs (AMD EPYC).", "r²SCAN+rVV10 single point on a slab in our DFT code, with a search for lower electronic states, 2 runs (128 to 157 atoms): 755 to 1,440 s each on 16 vCPUs (AMD EPYC).", "optB88-vdW single point on a slab in our DFT code, with a search for lower electronic states, 2 runs (128 to 157 atoms): 408 to 497 s each on 16 vCPUs (AMD EPYC, Intel Xeon).", "RPBE single point on a slab in our DFT code, with a search for lower electronic states, 2 runs (128 to 157 atoms): 278 to 384 s each on 16 vCPUs (AMD EPYC, Intel Xeon).", "rev-vdW-DF2 force constants of an adsorbate by finite differences in our DFT code, 5 runs (157 atoms): 1,474 to 5,484 s each on 16 vCPUs (AMD EPYC, Intel Xeon)."]}